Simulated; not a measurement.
{"formula": "Y2MnCrO6", "space_group": "P2_1/c", "property": "magnetic ordering temperature, exchange couplings and magnons", "method": {"name": "r²SCAN+U (U = 1.7 eV on Mn and 1 eV on Cr) fit to collinear orders' energies, with a classical Monte Carlo", "program": "The DFT code and UppASD 6.0.2", "known_error": "On oxides and fluorides with a U it was mostly too low, and came within a quarter of the measured ordering temperature for 7 of 9 in our first test but only 1 of 11 in a second, where it gave 0.1 to 2 times the measured one, and it was far too high for a ferromagnetic iodide."}, "notes": ["The couplings are from the energies of collinear orders, with the relaxed crystal held. 13 runs were made, in cells of up to 40 atoms. The k-meshes have 24 to 48 points.", "The Curie–Weiss temperature is much rougher than an ordering temperature, and can have the wrong sign where couplings compete.", "A coupling's neighbours are the number of such pairs that an atom of its first site has, on average.", "With a U the couplings and magnons may still be too strong. Classical spins order too low, which can hide that in the temperature.", "The remaining notes are on the crystal's structure and ground state.", "In our tests on oxides, the gap in r²SCAN with a U missed measured ones by 0.5 eV on average, and was about as often too wide as too narrow.", "r²SCAN+U can choose the wrong magnetic order, or give one to a crystal that really has none."], "caution": "Some of these results are doubtful; see the notes after them.", "values": {"neel_temperature_K": 90, "mean_field_temperature_K": 223, "curie_weiss_temperature_K": 122, "model_keeps_the_order": true, "magnon_bandwidth_meV": 62, "mean_spins_with_what_they_induce_μB": {"Mn": 4.0, "Cr": 3.0}, "chief_couplings": [{"pair": "Mn–Cr", "distance_Å": 3.76, "neighbours": 2, "spins": "half opposed", "J_meV": -0.13}, {"pair": "Mn–Cr", "distance_Å": 5.37, "neighbours": 2, "spins": "half opposed", "J_meV": 0.21}, {"pair": "Mn–Mn", "distance_Å": 3.86, "neighbours": 4, "spins": "parallel", "J_meV": 15.4}, {"pair": "Mn–Mn", "distance_Å": 5.26, "neighbours": 2, "spins": "parallel", "J_meV": -1.9}, {"pair": "Cr–Cr", "distance_Å": 3.86, "neighbours": 4, "spins": "opposed", "J_meV": -4.2}, {"pair": "Cr–Cr", "distance_Å": 5.26, "neighbours": 2, "spins": "parallel", "J_meV": 0.49}]}, "structure": {"cell": {"a": 7.511, "b": 5.257, "c": 5.641, "beta": 90.42}, "sites": [["Y", "4e", 0.2503, 0.0184, 0.4263], ["Mn", "2a", 0, 0, 0], ["Cr", "2b", 0.5, 0, 0], ["O", "4e", 0.0549, 0.203, 0.6792], ["O", "4e", 0.2506, 0.6108, 0.5373], ["O", "4e", 0.4448, 0.193, 0.698]], "relaxed_in": "r²SCAN+U (U = 1.7 eV on Mn and 1 eV on Cr)", "starting_structure": "a calculated one from the Materials Project"}, "ground_state": {"method": "r²SCAN+U", "program": "dft", "energy_above_hull_meV_per_atom": 9, "magnetic_order": "antiferromagnetic"}, "notes_on_the_results": {"notes": ["They are fitted to E = −Σ J e·e over pairs of unit vectors, so a positive J favours parallel spins. There are 7 couplings, out to 5.4 Å, which take in those of longer bonds. Of the couplings, 1 is too small to tell from none, and taken as none. The fit misses the energies by 0.10 meV per spin, where those energies span 39 meV per spin.", "All of one atom's couplings add up to: Mn +57.7, Cr +17.7 meV. In such a sum each counts as positive where it favours this order. In the model, parallel spins lie 8.3 meV per spin above this order, with the structure held.", "This order isn't quite stable in the model, but cooling it in UppASD finds nothing that is lower by a thousandth of its energy.", "In one direction its order has next to no stiffness, since its layers or chains are hardly coupled or since couplings cancel, and a lone layer or chain of such spins never quite orders. So the Monte Carlo's figure is only an estimate: the temperature at which the order spreads across the finite sample that was simulated, or across one of its layers. Whether and where the real crystal orders would depend on its anisotropy and on quantum fluctuations, which are left out.", "The magnons are from linear spin-wave theory without anisotropy, and a softer mode lies below the long waves, so no speed is given for them.", "With the same couplings, quantum spins that all had one S would have mean-field and Curie–Weiss temperatures (S + 1)/S times as large as these classical ones. But the model's moments differ in size, and if the real spins do too, no such factor holds."]}, "run_times": {"this_property": ["r²SCAN+U single point, 11 runs (spin-polarised): from 11 s (20 atoms, 48 k-points) to 45 s (40 atoms, 24 k-points) on 16 vCPUs (AMD EPYC), summing to 4.5 min.", "r²SCAN+U single point, 2 runs (20 atoms, 48 k-points, spin-polarised): 38 to 39 s each on 4 vCPUs (AMD EPYC).", "UppASD, classical Heisenberg Monte Carlo temperature scan with the model's ground state and spin waves (8 spins and 40 couplings per cell, supercells of some thousands of spins): 87 s on 16 vCPUs (AMD EPYC).", "Together these used 1.7 vCPU-hours."]}}